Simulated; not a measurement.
{"step": "H in the N vacancy → the vacancy + H on a nearby anion, in a cell of charge +2", "site": "a vacancy of N", "place": "1.5 Å into the amorphous Si₃N₄ from interface 1, the metal face, (0001), of Al₀.₂₅Ga₀.₇₅N under Si₃N₄", "stack": "Si₃N₄ on the polar faces of Al₀.₂₅Ga₀.₇₅N", "series": ["the reactions of one N vacancy (at N240, a vacancy of N) in a stack of Si₃N₄ on the polar faces of Al₀.₂₅Ga₀.₇₅N, by the reagent", "the step H in the N vacancy → the vacancy + H on a nearby anion, in a cell of charge +2, at the N vacancy of amorphous Si₃N₄ in a stack of Si₃N₄ on the polar faces of Al₀.₂₅Ga₀.₇₅N, by its depth at interface 1, the metal face, (0001), of Al₀.₂₅Ga₀.₇₅N under Si₃N₄", "H in the N vacancy → the vacancy + H on a nearby anion, in a cell of charge +2, at the vacancy that N240 leaves in a stack of Si₃N₄ on the polar faces of Al₀.₂₅Ga₀.₇₅N, and in stacks of the same bonding, by the channel's share of Al"], "model": "The clean cell has 292 atoms and is 11.5 × 11.5 Å in the plane. It repeats 12 Å of Al₀.₂₅Ga₀.₇₅N and 11 Å of amorphous Si₃N₄, with no vacuum. In the plane the Al₀.₂₅Ga₀.₇₅N has r²SCAN's lattice constant of GaN (a = 3.184 Å). About a quarter of each plane's cations are Al, at random, but its band edges are an ordered alloy's. The film is one small network of about 3.0 g/cm³, which stands in for the glass. 10% of its atoms are H, which its band edges and permittivity leave out. Interface 1 has ten Ga–N and three Al–N bonds to the film. Interface 2 has seven N–Si bonds to the film, with three threefold N atoms left unbonded to it. Both faces' bonding was chosen by counting electrons, to fill every bond and to offset the crystal's polarisation. In r²SCAN the highest filled level, which lies mostly on N in the film, is 0.5 eV over the channel's valence edge. The cell has one twofold N atom, five fourfold N atoms and one fivefold Si atom. The cell has the bonds of a model of Si₃N₄ on the polar faces of GaN. That is one of 48 networks that were annealed by switching bonds under a model of springs, with 21 H atoms on chosen sorts of site. The learned potential PET-MAD relaxed the lowest, and r²SCAN chose among eight for a low energy, a clean gap, a small field in the channel and a usual density. The cell was aged until 47 anneals and pushes with PET-MAD proposed nothing that r²SCAN put 0.01 eV lower. r²SCAN then relaxed its atoms and its period. A real interface has many local structures, and this is only one.", "method": "Plane-wave PAW DFT in our DFT code, with waves that fade out about a cutoff of 510 eV and end at 561, the one k-point (¼, ¼, ¼) and 0.01 eV of Gaussian smearing. A model of springs sketched routes for this step, with its possible partners and the sides from which they meet. A learned potential followed those, and proposed 4 routes. The meta-GGA r²SCAN took a single point at each one's top, and relaxed the ends of each, with all atoms free in a fixed lattice. It ran a climbing-image nudged elastic band of five inner images on 3 of them, and the one with about the lowest top is given, with a preference for the named bonds and for low ends. The screened hybrid HSE06 then relaxed that route's ends and band again. The values in the double range-separated hybrid HISS are single points on HSE06's structures. A charge's periodic images are removed by this study's own solution of Komsa and Pasquarello's model for layered dielectrics. A band edge is the bulk's in the same functional, lined up by the potential in its layer. Every functional's start, top and end were solved with a search for lower electronic states. This is one step at one site of one model, and another mechanism can be lower. The energies have no vibrations, tunnelling or temperature.", "known_errors": "Against 10 measured activation energies of H₂'s reaction with dangling bonds and of the H's loss, with zero-point terms, HSE06 was 0.35 eV off on average (16% of their size). That missed our marks, but beat predicting no change between like cases. The others' mean misses were: HISS 0.36 eV (17%), r²SCAN 0.39 eV (18%). At the Si and Ge of a channel, its barriers counted from H₂ in the gas were on average 0.33 eV too low (21%), and its energies to free an H atom 0.48 eV too high (18%). Some of the measured barriers count from H₂ dissolved in the oxide, which could move that first error by 0.1 eV (6%) either way. Those are all in Si, SiGe, SiC or SiO₂, and no other material's, passivant's or step's energy was checked. In 162 cases drawn at random, a wider search from another seed found a top over 0.1 eV lower in r²SCAN for 11, by up to 1.05 eV (65% of its barrier). In 124 cases, VASP's r²SCAN barrier on the same structures differed by 0.01 eV on average (0.9%).", "conventions": "The reaction energy is the end's less the start's. Each is this route's own local minimum, with the reactants or the products side by side, and their lowest form can lie well under it. Atoms keep their numbers in the clean stack, but for added ones and the site's own H, which follow those, and z runs across the layers. Each near atom is given in one periodic image, so a bond may cross the cell's edge. An IAO charge is an atom's charge in our DFT code's intrinsic atomic orbitals. This thin cell's gap is wider than the bulk's, so it can hold a carrier on atoms that it would leave in a thick layer.", "bonds_in_HSE06": {"broken": ["Si218–N290", "Si229–H293"], "formed": ["Si218–Si229", "N291–H293"]}, "barrier_eV": {"HSE06": 1.53, "HISS": 1.66, "r²SCAN": 1.39}, "reverse_barrier_eV": {"HSE06": 2.4, "HISS": 2.61, "r²SCAN": 2.24}, "reaction_energy_eV": {"HSE06": -0.87, "HISS": -0.95, "r²SCAN": -0.84}, "agreement_of_the_functionals": {"spread_of_the_barrier": "0.27 eV, or 18% of HSE06's barrier", "all_give_the_reaction_energy_one_sign": true}, "paths": {"HSE06": {"distance_along_it_angstrom": [0.0, 1.16, 2.34, 3.72, 5.4, 6.35, 7.67], "uncorrected_energy_eV": [0.0, 0.25, 1.54, 0.36, 0.27, 0.27, -0.9], "lengths_angstrom": {"Si218–Si229": [3.7, 3.23, 2.85, 2.44, 2.44, 2.43, 2.44], "Si218–N290": [2.04, 2.99, 3.32, 3.59, 3.58, 3.57, 3.54], "Si229–H293": [1.48, 1.49, 1.76, 2.61, 3.22, 2.89, 2.4], "N291–H293": [2.74, 2.7, 2.45, 2.33, 2.62, 1.93, 1.02]}}, "r²SCAN": {"distance_along_it_angstrom": [0.0, 1.06, 2.31, 3.39, 4.6, 5.64, 6.73], "uncorrected_energy_eV": [0.0, 0.17, 1.4, 0.53, 0.27, 0.27, -0.87], "lengths_angstrom": {"Si218–Si229": [3.68, 3.25, 2.85, 2.45, 2.44, 2.42, 2.44], "Si218–N290": [2.07, 2.96, 3.31, 3.58, 3.57, 3.55, 3.53], "Si229–H293": [1.48, 1.49, 1.75, 2.43, 2.99, 2.67, 2.41], "N291–H293": [2.74, 2.7, 2.43, 2.43, 2.25, 1.56, 1.02]}}}, "hydrogen's_vibrations_in_r²SCAN": {"moving_atoms_with_all_others_held": ["H293"], "harmonic_modes_per_cm": {"start": [692, 747, 2185], "top": ["714i", 903, 1246], "end": [926, 1034, 3245]}, "zero_point_energy_to_add_eV": {"barrier": {"H": -0.091, "D": -0.065}, "reverse_barrier": {"H": -0.189, "D": -0.134}, "reaction_energy": {"H": 0.098, "D": 0.069}}}, "rates": {"about": "Estimates as (kT/h) exp(−barrier/kT), with any zero-point term above, and with no entropy or tunnelling. They are for atoms that already lie as at that end, so the supply of a reactant isn't in them. A barrier under 0.15 eV has none, nor has a path with no top between its ends, or an end that is held or that lies over a dip. The isotope ratio is from the harmonic partition functions of the modes above. An error of 0.1 eV is a factor of 18 at 125 °C, and of 6 at 400 °C.", "forward at 125 °C": {"log10_per_second": {"HSE06": -5.3, "HISS": -6.9, "r²SCAN": -3.5}, "spread_in_decades": 3.4, "rate_over_that_with_D_for_every_moving_H": 2.4}, "forward at 400 °C": {"log10_per_second": {"HSE06": 2.4, "HISS": 1.4, "r²SCAN": 3.4}, "spread_in_decades": 2.0, "rate_over_that_with_D_for_every_moving_H": 1.8}, "reverse at 125 °C": {"log10_per_second": {"HSE06": -15.1, "HISS": -17.7, "r²SCAN": -13.0}, "spread_in_decades": 4.7, "rate_over_that_with_D_for_every_moving_H": 5.1}, "reverse at 400 °C": {"log10_per_second": {"HSE06": -3.4, "HISS": -5.0, "r²SCAN": -2.2}, "spread_in_decades": 2.8, "rate_over_that_with_D_for_every_moving_H": 2.7}}, "electrons_in_HSE06": {"gap of Al₀.₂₅Ga₀.₇₅N, eV": 3.72, "start": {"iao_charges": {"H293": -0.14, "Si229": 1.29, "Si218": 1.43, "Ga142": 0.92, "N291": -1.1}, "localised orbitals over the valence edge of Al₀.₂₅Ga₀.₇₅N": [{"eV": 3.66, "spin": "both", "filling": 0.0, "largest_shares": {"Ga142": 0.15, "H293": 0.09, "N135": 0.05, "N126": 0.04}}]}, "top": {"iao_charges": {"H293": 0.01, "Si229": 1.05, "Si218": 1.37, "Ga142": 0.93, "N291": -1.1}, "localised orbitals over the valence edge of Al₀.₂₅Ga₀.₇₅N": [{"eV": 2.64, "spin": "both", "filling": 0.0, "largest_shares": {"Si218": 0.17, "H293": 0.13, "Ga137": 0.1, "Si229": 0.1}}]}, "end": {"iao_charges": {"H293": 0.32, "Si229": 0.98, "Si218": 1.21, "Ga142": 0.92, "N291": -0.89}, "localised orbitals over the valence edge of Al₀.₂₅Ga₀.₇₅N": [{"eV": 3.38, "spin": "both", "filling": 0.0, "largest_shares": {"Ga142": 0.25, "Si229": 0.15, "Si218": 0.06, "N126": 0.06}}]}}, "ends_in_HSE06": {"start": [{"atom": "H293", "bonds_angstrom": {"Si229": 1.477}}, {"atom": "Si229", "bonds_angstrom": {"H293": 1.477, "N291": 1.697, "N242": 1.737, "N285": 1.744}, "bond_angles_degrees": [91.9, 93.1, 103.4, 119.0, 120.1, 123.3]}, {"atom": "Si218", "bonds_angstrom": {"N276": 1.704, "N269": 1.717, "N153": 1.863, "N290": 2.037}, "bond_angles_degrees": [77.9, 105.2, 111.4, 116.0, 117.5, 120.7]}, {"atom": "Ga142", "bonds_angstrom": {"N121": 1.878, "N135": 1.891, "N126": 1.901}, "bond_angles_degrees": [114.9, 120.3, 120.7]}, {"atom": "N291", "bonds_angstrom": {"Si229": 1.697, "Si203": 1.723, "Si194": 1.816}, "bond_angles_degrees": [88.1, 116.5, 125.7]}], "end": [{"atom": "H293", "bonds_angstrom": {"N291": 1.022}}, {"atom": "Si229", "bonds_angstrom": {"N285": 1.748, "N242": 1.772, "N291": 1.8, "Si218": 2.444}, "bond_angles_degrees": [88.5, 90.8, 95.1, 95.7, 131.0, 138.7]}, {"atom": "Si218", "bonds_angstrom": {"N276": 1.719, "N269": 1.731, "N153": 1.863, "Si229": 2.444}, "bond_angles_degrees": [91.6, 106.9, 107.1, 112.8, 113.6, 123.2]}, {"atom": "Ga142", "bonds_angstrom": {"N121": 1.878, "N135": 1.886, "N126": 1.893}, "bond_angles_degrees": [115.4, 120.4, 121.4]}, {"atom": "N291", "bonds_angstrom": {"H293": 1.022, "Si203": 1.799, "Si229": 1.8, "Si194": 1.994}, "bond_angles_degrees": [87.3, 109.9, 111.4, 111.8, 113.9, 120.7]}]}, "near_atoms_in_HSE06_angstrom": {"start": {"H293": [-0.69, -0.76, 0.1], "H160": [0.9, 1.86, -0.5], "Si229": [-1.2, -0.16, 1.35], "H154": [1.89, -0.97, 0.37], "N291": [-0.98, 1.5, 1.61], "Si218": [0.8, -3.17, 0.58], "N153": [1.91, -1.86, -0.14], "Ga142": [-1.36, -0.43, -2.49], "Si203": [0.49, 1.97, 2.39], "N285": [-0.8, -0.87, 2.88], "N126": [-0.01, -1.76, -2.68], "N241": [2.11, 1.27, 2.02], "N242": [-2.89, -0.09, 1.75], "H159": [-2.32, 2.3, -0.58], "N276": [-0.69, -3.45, -0.19], "Si194": [-2.63, 1.54, 2.36], "H186": [-2.13, 3.42, 0.53], "Si205": [0.43, -1.65, 3.67], "N281": [0.83, 3.53, 1.94], "Si197": [-2.44, -0.55, 3.37], "N181": [0.01, 2.16, 4.01], "H182": [-0.55, 1.43, 4.42], "N185": [-2.02, 4.13, 1.25], "Si193": [-0.42, 4.66, 1.4], "N277": [-2.65, 1.04, 4.08], "N290": [2.38, -4.27, -0.09]}, "top, those over 0.1 Å from the start": {"H293": [0.0, 0.0, 0.0], "H160": [0.48, 0.82, -0.6], "Si229": [-1.05, -0.12, 1.41], "H154": [2.1, -0.99, 0.26], "Si218": [0.39, -2.48, 0.74], "N285": [-0.77, -0.69, 3.05], "N242": [-2.79, -0.08, 1.71], "N276": [-0.79, -3.27, -0.17], "Si205": [0.44, -1.52, 3.8], "N290": [2.82, -4.5, -0.27]}, "end, those over 0.1 Å from the start": {"H293": [-0.91, 1.87, 0.59], "Si229": [-1.03, -0.36, 1.49], "H154": [2.11, -0.95, 0.26], "N291": [-0.87, 1.44, 1.51], "Si218": [0.26, -2.31, 0.77], "Si203": [0.58, 1.96, 2.43], "N285": [-0.73, -0.56, 3.19], "N242": [-2.77, -0.16, 1.79], "H159": [-2.22, 2.31, -0.59], "N276": [-0.79, -3.29, -0.17], "H186": [-2.14, 3.51, 0.48], "Si205": [0.46, -1.52, 3.85], "Si197": [-2.42, -0.5, 3.48], "H182": [-0.42, 1.37, 4.49], "N277": [-2.73, 1.11, 4.07], "N290": [2.83, -4.5, -0.28]}}, "other_routes_in_r²SCAN": ["Its top lies 0.65 eV over the given one's.", "Its top lies 0.83 eV over the given one's."], "run_times": ["r²SCAN relaxation in our DFT code (292 atoms): 58 s on 16 vCPUs (AMD EPYC).", "r²SCAN single point with a search for lower states in our DFT code, 4 runs (292 atoms): 137 to 439 s each on 16 vCPUs (AMD EPYC, Intel Xeon).", "sketches of the reaction's routes from a model of springs: 5 s on 2 vCPUs (AMD EPYC).", "searches for saddles and their ends with a learned potential, and not DFT (292 atoms): 47 s on one shared H100.", "r²SCAN single point in our DFT code, 4 runs (292 atoms): 74 to 113 s each on 16 vCPUs (AMD EPYC 9755, Intel Xeon 6975P-C).", "r²SCAN relaxation of a reaction's end in our DFT code, 8 runs (292 atoms): 134 to 390 s each on 16 vCPUs (Intel Xeon).", "r²SCAN elastic band in our DFT code, 3 runs (292 atoms): 1,276 to 1,741 s each on 16 vCPUs (Intel Xeon).", "HSE06 relaxation in our DFT code (292 atoms): 342 s on 16 vCPUs (AMD EPYC).", "HSE06 single point with a search for lower states in our DFT code (292 atoms): 37 s on one H200.", "HSE06 relaxation of a reaction's end in our DFT code, 2 runs (292 atoms): 299 to 499 s each on 16 vCPUs (AMD EPYC, Intel Xeon).", "HSE06 elastic band in our DFT code (292 atoms): 3,075 s on 32 vCPUs (AMD EPYC).", "HSE06 single point with a search for lower states in our DFT code, 3 runs (292 atoms): 36 to 37 s each on one H100.", "HISS single point with a search for lower states in our DFT code, 3 runs (292 atoms): 50 to 52 s each on one H100.", "HISS single point with a search for lower states in our DFT code (292 atoms): 59 s on one H200.", "r²SCAN displacements of hydrogen in our DFT code, 3 runs (292 atoms): 216 to 269 s each on 16 vCPUs (Intel Xeon)."]}